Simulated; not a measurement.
{"title": "The binding of Mo–S pairs in Cu", "host": {"structure": "face-centred cubic", "space_group": "Fm-3m (225)", "sites_in_the_supercell": 108, "its_shortest_side_Å": 10.7}, "method": "Plane-wave PAW DFT in VASP 6.6.1, at 0 K and with no zero-point energy, in one periodic supercell of the ideal crystal. The learned potential PET-MAD proposed starts, and r²SCAN relaxed them. PBEsol and RPBE are single points on those structures, scaled to each one's own volume, and might themselves prefer others. All three share r²SCAN's corrections for a denser k-mesh and for elastic images. Relaxations were at a fixed lattice, at 420 eV on a 2×2×2 shifted mesh. The pairs' began shaken, and any symmetry that they nearly ended with was then made exact. The guests' values are from final single points at 500 eV, on a 4×4×4 shifted mesh, with Gaussian smearing of 0.2 eV extrapolated to none. The denser mesh is 6×6×6 shifted, with r²SCAN's density held, so VASP warns of its stress and forces, which aren't used. The potential relaxed 16 placings of the pair, and r²SCAN 4 of those: the nearest few, and the potential's lowest. So a lower form, or a bound one further apart, can have been missed. Of the forms that the potential's lowest led to, 1 lay over 0.12 eV above r²SCAN's lowest at the relaxations' settings, and went no further. Sites are compared without the correction for images, with a replaced atom going to the bulk. Alone, Mo was relaxed with spin. No lone moment over 0.15 μB lasted, and the pairs ran without spin. A run with spin began with a few cycles of PBEsol+U, which aren't meant to converge, so that its moments started full. No value has a U.", "definitions": "A binding energy is the total energy of the two lone guests' cells, less that of the pair's cell and the perfect one, so it's positive where they attract. It's corrected for each cell's elastic energy with its periodic images, by point dipoles in an anisotropic continuum, from r²SCAN's stresses and stiffness in all three methods. Each guest is on the site that r²SCAN found lowest for it alone, of those listed as tried, and may shift in a pair. Only the lowest place of each sort is given, and another, such as a second kind of void, can lie within 0.03 eV. The host lacks only the atoms that the guests replace. No further vacancy, antisite or third guest takes part, and nothing precipitates, though any of those may lie far lower. Spins are collinear, with no spin–orbit coupling. A relaxation volume is that by which the free crystal would swell, and a moment is that in the atom's own sphere. A guest's neighbours are the host's atoms up to 0.35 Å beyond its nearest. A lone guest's offset of under 0.1 Å from its site may only be left from a shaken start.", "lab_check": "Pairs of two substitutional guests narrowly missed one of our marks against measurements. For five first-neighbour pairs of In in Cu and Ag, measured by perturbed angular correlation (tabulated by Baumvol et al., Phys. Rev. B 22, 5115), r²SCAN's mean error is 0.032 eV, or 29% of their mean binding, where the mark was 30%. But its mean error in their differences is 78% of the mean difference, where the mark was 70%. The sign is right in those five, and in five of six others of In in Ag (measured by Sternik and Królas). The sixth, In–Mn, attracts in the lab, while r²SCAN finds next to no binding. No other host, and no non-metal guest, was checked.", "known_errors": "The cell's size is probably the largest error. Going from 108 to 256 atoms moved r²SCAN's binding energy of the closest pair by 0.004 eV (2%) for Al–Al in Cu and 0.005 (10%) for Cu–Cu in Al, but by 0.08 (48%) for Ti–O in Al, whose greatest fell by 0.06 (60%). So one of under about 0.1 eV may be the cell's, even where the methods agree. Relaxing at the coarser settings can leave 0.02 eV, which is 20% of a weak binding of 0.1 eV. In five cases, denser meshes moved r²SCAN's by up to 0.024 eV (at most 14% of a case's largest), and the other two methods', with the shared correction, by up to 0.04 (at most 42%). In two, a higher cutoff with harder datasets moved them by up to 0.008 eV (5%). Those tests moved a lone guest's relaxation volume by up to 1.3 Å³ (20%). A harder search with the same potential, from another seed, found no lower pair in 6 of 6 cases. All these tests were in Al or Cu, but for one of the self-consistent mesh in Mo. Halving the smearing moves a binding energy by 0.005 eV on average (5% of a weak one), and by up to 0.025. No second code has repeated these values.", "host's_volume_per_atom_Å³": {"r²SCAN": 11.39, "PBEsol": 11.31, "RPBE": 12.41}, "lone_guests_in_r²SCAN": {"Mo": {"site": "in place of Cu", "neighbours_Å": "12 Cu at 2.57", "off_its_site_Å": 0.0, "Bader_charge": 0.54, "moment_μB": 0.01, "relaxation_volume_Å³": 5.7, "principal_elastic_dipoles_eV": [5.8, 5.8, 5.8]}, "S": {"site": "in place of Cu", "other_sites_tried_eV_above_it": {"between the sites": 2.01}, "neighbours_Å": "2 Cu at 2.53, 1 Cu at 2.54, 2 Cu at 2.55, 2 Cu at 2.56, 2 Cu at 2.58, 1 Cu at 2.59, 2 Cu at 2.60", "off_its_site_Å": 0.05, "Bader_charge": -0.75, "relaxation_volume_Å³": 4.1, "principal_elastic_dipoles_eV": [4.2, 4.2, 4.2]}}, "pairs": [{"distance_Å": 2.38, "binding_energy_eV": {"r²SCAN": 0.311, "PBEsol": 0.34, "RPBE": 0.338}, "of_which_the_corrections_eV": {"for_images": 0.011, "to_the_densest_mesh": 0.0}, "r²SCAN": {"their_sites'_distance_Å": 2.53, "shared_neighbours": 4, "change_in_relaxation_volume_Å³": -0.2, "host's_largest_move_Å": 0.14, "Mo": {"neighbours_Å": "1 Cu at 2.57, 1 Cu at 2.58, 4 Cu at 2.60, 4 Cu at 2.61, 1 Cu at 2.63", "off_its_site_Å": 0.08, "Bader_charge": 0.63}, "S": {"neighbours_Å": "1 Cu at 2.49, 1 Cu at 2.56, 2 Cu at 2.58, 2 Cu at 2.60, 2 Cu at 2.62, 2 Cu at 2.64, 1 Cu at 2.65", "off_its_site_Å": 0.08, "Bader_charge": -0.77}}}, {"distance_Å": 3.92, "binding_energy_eV": {"r²SCAN": -0.18, "PBEsol": -0.146, "RPBE": -0.093}, "of_which_the_corrections_eV": {"for_images": 0.012, "to_the_densest_mesh": -0.019}, "r²SCAN": {"their_sites'_distance_Å": 3.57, "shared_neighbours": 0, "change_in_relaxation_volume_Å³": 1.0, "host's_largest_move_Å": 0.07, "Mo": {"neighbours_Å": "4 Cu at 2.55, 4 Cu at 2.58, 4 Cu at 2.59", "off_its_site_Å": 0.06, "Bader_charge": 0.53}, "S": {"neighbours_Å": "4 Cu at 2.40, 4 Cu at 2.57", "off_its_site_Å": 0.29, "Bader_charge": -0.72}}}, {"distance_Å": 4.53, "binding_energy_eV": {"r²SCAN": 0.087, "PBEsol": 0.094, "RPBE": 0.103}, "of_which_the_corrections_eV": {"for_images": 0.01, "to_the_densest_mesh": -0.003}, "r²SCAN": {"their_sites'_distance_Å": 4.37, "shared_neighbours": 2, "change_in_relaxation_volume_Å³": -0.1, "host's_largest_move_Å": 0.06, "Mo": {"neighbours_Å": "1 Cu at 2.56, 8 Cu at 2.57, 3 Cu at 2.58", "off_its_site_Å": 0.02, "Bader_charge": 0.55}, "S": {"neighbours_Å": "2 Cu at 2.46, 1 Cu at 2.50, 2 Cu at 2.51, 2 Cu at 2.56, 3 Cu at 2.63, 2 Cu at 2.66", "off_its_site_Å": 0.14, "Bader_charge": -0.75}}}], "greatest_binding_energy_of_these_eV": {"r²SCAN": 0.311, "PBEsol": 0.34, "RPBE": 0.338}, "the_methods'_agreement": {"the_closest_form": "attracts in r²SCAN, PBEsol and RPBE", "each_method's_lowest_form": "attracts in r²SCAN, PBEsol and RPBE", "methods_that_prefer_another_form_than_r²SCAN's_by_over_0.02_eV": "none"}, "pairing_constant": {"about": "The number of pairs over the product of the lone guests' numbers, all three counted per host atom, in a dilute solution at equilibrium. It's summed over the listed forms that bind, each by its number of orientations, and has no vibrational or magnetic entropy, so it's good only to an order of magnitude at best. It's less sure where a lone guest rattles on its site, as F does in Cu, whose 24 orientations could as well count as one. The guests may not move fast enough to reach it.", "log10_at_100_°C": {"r²SCAN": 5.3, "PBEsol": 5.7, "RPBE": 5.6}, "log10_at_400_°C": {"r²SCAN": 3.4, "PBEsol": 3.6, "RPBE": 3.6}}, "atoms_near_r²SCAN's_lowest_pair_Å": "Mo 0.00 0.00 0.00; S 1.65 -1.71 0.00; Cu -0.08 -3.51 0.00; Cu 3.50 0.07 0.00; Cu 1.75 1.88 0.00; Cu 1.73 -3.54 1.81; Cu 1.73 -3.54 -1.81; Cu -1.89 -1.76 0.00; Cu -0.06 1.86 1.81; Cu -0.06 1.86 -1.81; Cu -1.87 0.06 1.81; Cu -0.11 -1.77 1.91; Cu -1.87 0.06 -1.81; Cu -0.11 -1.77 -1.91; Cu 1.77 0.11 1.91; Cu 1.77 0.11 -1.91; Cu 3.54 -1.74 1.81; Cu 3.54 -1.74 -1.81; Cu -1.86 1.86 0.00; Cu 3.55 -3.55 0.00", "doubts": ["Some of these results are doubtful; see the notes after them."], "notes_on_the_results": {"doubts": ["r²SCAN's binding energy is still +0.09 eV in the farthest form, so further shells, and the guests' periodic images, may matter too."]}, "run_times": ["a reference's energy against its size, by r²SCAN in VASP (1 atoms): 138 s on 32 vCPUs (AMD EPYC).", "a reference's energy against its size, by PBEsol in VASP (1 atoms): 50 s on 32 vCPUs (AMD EPYC).", "a reference's energy against its size, by RPBE in VASP (1 atoms): 55 s on 32 vCPUs (AMD EPYC).", "a relaxation by r²SCAN at the quick settings, in VASP, 11 runs (108 to 109 atoms): 539 to 5,120 s each on 32 vCPUs (AMD EPYC, Intel Xeon).", "the strained host, for its stiffness, by r²SCAN in VASP, 6 runs (1 atoms): 391 to 592 s each on 32 vCPUs (AMD EPYC).", "tests of the perfect cell for a distortion and a moment, by r²SCAN in VASP (108 atoms): 4,659 s on 32 vCPUs (AMD EPYC).", "a single point by r²SCAN at the final settings, and on a denser mesh with its density held, in VASP, 9 runs (108 to 109 atoms): 1,331 to 8,022 s each on 32 vCPUs (AMD EPYC).", "a search with the learned potential PET-MAD, 5 runs: 45 to 152 s each on 8 vCPUs (AMD EPYC, Intel Xeon).", "a single point by PBEsol at the final settings, in VASP, 6 runs (108 atoms): 366 to 2,868 s each on 32 vCPUs (AMD EPYC, Intel Xeon).", "a single point by RPBE at the final settings, in VASP, 6 runs (108 atoms): 449 to 3,473 s each on 32 vCPUs (AMD EPYC, Intel Xeon)."]}